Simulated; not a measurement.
{"material": "amorphous SiO₂/largely crystalline HfO₂ with an oxide layer of Sc, at 3.6×10¹⁴ cations/cm²", "family": "thinner and thicker dipole layers between amorphous silica and largely crystalline hafnia", "design": {"dopant": "Sc", "codopant": null, "share": 50, "cations": 4}, "added_cations_1e14_per_cm2": {"Sc": 3.63}, "method": "Learned potentials made this structure. NEP89 quenched the two films, and PET-MAD relaxed them, and then, with every mass set to 25 u, melted the middle of the stack at 5000 K, held it at 3200 K for 4.5 ps, cooled it to 1400 K in 9 ps and then to 100 K, and relaxed it. r²SCAN at 500 eV (PAW, Γ point, dipole correction) then relaxed it for up to 12 steps, towards 0.12 eV/Å. Atoms tagged 0 stayed where the potentials put them, and those tagged 2 moved as one body. The undoped stacks' and crystalline oxides' values were calculated beforehand in the DFT code, with the same PAW files. A threshold shift is the vacuum step of a blank, which is the same stack with a layer of HfO₂, less this stack's. The blank's layer has as many cations as this one. What HSE06 adds to the blank is taken from a blank with eight. No cell was tested for whether bonds still join the silica to the hafnia.", "check_against_measurements": "At this dose the method failed its check. With La, Al and Y, mean shifts from the blank were 0.165 V off, where predicting no shift gives 0.166, though the three came out in the measured order. From the stack with no layer, which wasn't the check's zero, they were 0.05 V off. The measured values were interpolated or scaled from other doses, and the other elements and quantities are unchecked at this one. Measured with Sc alone, in other stacks: −0.05 V for a whole film of its oxide, with fixed charge taken out (Adachi et al., ECS Transactions 11(4), 157, 2007).", "limits": "There is no silicon channel, gate metal or fixed charge, and the layer was put at the interface by hand. The potentials have no explicit long-range electrostatics. PET-MAD's energies favour large dipoles more than r²SCAN's do, so it probably exaggerates differences between layers. The slab's free faces can set its gap. The melt's height is fixed by an assumed volume for each oxide, which the added thickness mostly repeats.", "note": "This is one small glass. Its step scatters from glass to glass by 0.6 to 1.2 V, depending on the layer, so only the mean of many is a prediction. A state's shares are as the DFT code divides it among the atoms, and another division would give other shares.", "zero_of_the_shifts": "The blank only adds HfO₂ to HfO₂, which should shift nothing, yet its vacuum step lies 0.21 ± 0.05 V from that of the stack with no layer, for an unknown cause. So the zero of these shifts is unsure by about that much, and those from the blank were mostly more negative than the measured ones. This layer's mean shift is negative from the blank and positive from the stack with no layer, so the calculation doesn't show which way it moves a threshold.", "threshold_shift_of_all_cells_V": {"mean": -0.007, "standard_error": 0.067, "cells": 128, "mean_from_the_stack_with_no_layer": 0.206}, "r2SCAN": {"vacuum_step_hafnia_less_silica_eV": -2.167, "slab_gap_eV": 4.137, "highest_filled_state_shares": {"O": 0.94, "Si": 0.02, "Hf": 0.0, "Sc": 0.03}, "lowest_empty_state_shares": {"O": 0.4, "Si": 0.0, "Hf": 0.59, "Sc": 0.01}, "threshold_shift_V": -0.204, "largest_force_left_eV_per_angstrom": 0.155, "dopants": {"Sc": {"effective_coordination_number": 4.39, "oxygen_bond_angstrom": 2.035, "share_of_its_oxygens_on_Si": 0.56, "share_of_its_oxygens_on_Hf": 0.67}}, "Si_O_Si_bridges": 41, "oxygens_on_one_Si": 14, "O_O_bonds": 0}, "structure_from_the_learned_potentials": {"cell_angstrom": [10.5, 10.5, 28.0], "elements": "O O Si O Si Si Si O O O O Si O O O O O O O Si O Si O Si O Si Si O O Si O Si O O O O O Si O O Si O Si Si O O Si O O O O Si Si O O O Si O Si O O O O O O O O Si O Si Si O O O O O Hf O O Hf Hf Hf O O Hf O O O O O Hf O O Hf Hf Hf Hf O O O O O Hf O Hf O O O Hf O O O O O O O Hf Hf Hf Hf Hf O Hf Hf O O O O O O Hf O O Hf O O O Hf O O Hf O O O O Sc Sc O O Sc O O O Sc", "tags": "1010111001001001011010101001001001000011101110100000010011100111011000101121211111112112222112121211112112212112222211111121211111112111122111111111111111", "positions_angstrom": [[3.458, 1.286, 10.092], [4.858, 1.587, 7.718], [4.925, 6.838, 9.65], [4.294, 5.002, 6.796], [0.322, 3.492, 11.667], [4.073, 1.355, 11.597], [2.124, 6.158, 14.893], [9.667, 4.363, 6.201], [8.791, 8.791, 8.344], [1.803, 4.085, 11.509], [9.619, 6.216, 7.864], [8.195, 3.984, 6.822], [4.166, 5.862, 10.671], [8.882, 0.385, 5.249], [7.023, 5.058, 6.465], [9.734, 4.233, 10.649], [2.601, 3.229, 5.985], [1.343, 9.511, 13.633], [10.375, 3.547, 13.216], [2.325, 1.642, 6.086], [9.477, 6.243, 12.61], [7.65, 1.052, 6.095], [9.681, 8.814, 12.13], [9.894, 7.629, 8.6], [5.953, 8.653, 13.14], [5.708, 5.776, 7.053], [1.197, 8.036, 6.325], [3.489, 8.854, 12.102], [0.794, 8.129, 7.922], [0.125, 5.529, 6.77], [5.24, 0.188, 11.685], [8.999, 10.402, 8.35], [2.305, 1.253, 7.689], [2.953, 4.835, 14.347], [0.942, 1.291, 5.343], [7.701, 0.554, 7.647], [5.988, 5.991, 8.641], [3.509, 1.893, 8.595], [8.779, 0.678, 12.555], [5.511, 8.12, 10.539], [6.188, 3.707, 11.997], [0.524, 9.231, 5.472], [5.09, 9.029, 11.834], [2.233, 8.329, 12.947], [8.743, 4.982, 14.95], [8.339, 3.732, 8.418], [9.469, 6.297, 14.247], [3.242, 3.494, 8.605], [4.696, 9.592, 7.161], [5.389, 7.23, 6.392], [7.774, 2.646, 6.042], [4.857, 0.524, 6.46], [4.173, 8.086, 7.069], [7.014, 4.356, 10.763], [3.883, 7.493, 8.563], [3.593, 0.827, 5.476], [8.334, 3.698, 10.035], [7.903, 10.168, 14.774], [10.222, 7.383, 11.699], [1.544, 5.079, 7.43], [6.196, 0.616, 5.562], [0.205, 1.911, 11.213], [8.123, 2.167, 10.508], [10.011, 7.196, 10.135], [0.556, 6.672, 5.704], [9.358, 0.108, 9.898], [1.331, 7.344, 12.027], [10.387, 0.167, 5.829], [2.803, 8.039, 6.208], [2.924, 4.26, 7.2], [9.259, 1.174, 11.096], [10.269, 0.291, 7.44], [2.699, 2.777, 20.022], [8.659, 1.136, 19.986], [6.22, 4.551, 20.927], [3.312, 0.907, 18.175], [1.945, 6.297, 21.904], [5.141, 6.355, 19.204], [5.521, 10.464, 15.556], [1.468, 6.411, 18.226], [6.032, 6.476, 17.066], [6.666, 1.324, 14.458], [7.037, 2.838, 13.067], [8.576, 7.982, 19.884], [9.63, 1.049, 21.682], [5.188, 2.782, 19.49], [0.718, 4.532, 18.65], [6.218, 1.05, 20.934], [8.416, 2.798, 22.028], [3.275, 8.049, 21.865], [7.108, 6.303, 20.309], [4.802, 2.884, 11.56], [0.536, 6.169, 14.7], [1.945, 9.794, 21.907], [4.114, 8.078, 19.978], [7.109, 2.8, 20.309], [1.691, 2.796, 18.056], [8.414, 6.293, 22.024], [7.894, 2.833, 18.359], [10.139, 2.93, 17.021], [2.497, 10.033, 16.228], [5.028, 8.071, 16.332], [9.632, 4.549, 21.669], [0.606, 1.154, 18.671], [9.666, 9.85, 13.79], [3.271, 1.047, 21.855], [0.194, 2.791, 20.965], [9.973, 6.395, 17.484], [7.109, 9.801, 20.312], [8.699, 4.579, 19.967], [2.7, 6.291, 19.964], [8.414, 9.795, 22.034], [0.193, 6.296, 20.968], [0.192, 9.795, 20.977], [6.218, 8.051, 20.936], [0.905, 4.544, 22.741], [4.172, 4.482, 19.927], [4.184, 1.068, 20.033], [6.721, 8.485, 14.958], [9.184, 4.55, 18.01], [3.81, 3.777, 15.902], [5.558, 4.643, 16.474], [9.63, 8.049, 21.677], [9.124, 8.314, 17.895], [3.273, 4.551, 21.853], [5.108, 2.641, 14.953], [7.871, 10.032, 18.406], [2.691, 9.83, 20.081], [3.114, 1.296, 12.89], [2.827, 7.402, 14.151], [4.346, 9.813, 17.027], [5.185, 9.784, 19.211], [0.905, 1.049, 22.751], [9.116, 1.164, 17.99], [3.172, 8.344, 18.167], [8.933, 7.825, 14.61], [0.663, 8.192, 18.711], [1.944, 2.796, 21.902], [0.904, 8.043, 22.749], [7.483, 7.959, 16.885], [1.566, 9.901, 18.11], [7.499, 5.824, 18.318], [2.258, 2.483, 16.108], [3.338, 4.126, 17.982], [7.884, 2.348, 15.533], [2.051, 0.77, 14.553], [6.674, 4.474, 14.683], [2.389, 6.12, 16.489], [10.122, 9.918, 17.143], [9.749, 2.896, 14.891], [0.1, 1.034, 14.671], [5.549, 4.854, 12.957], [6.541, 6.44, 15.052], [3.515, 4.738, 12.074]]}, "structure_after_r2SCAN": {"cell_angstrom": [10.5, 10.5, 28.0], "elements": "O O Si O Si Si Si O O O O Si O O O O O O O Si O Si O Si O Si Si O O Si O Si O O O O O Si O O Si O Si Si O O Si O O O O Si Si O O O Si O Si O O O O O O O O Si O Si Si O O O O O Hf O O Hf Hf Hf O O Hf O O O O O Hf O O Hf Hf Hf Hf O O O O O Hf O Hf O O O Hf O O O O O O O Hf Hf Hf Hf Hf O Hf Hf O O O O O O Hf O O Hf O O O Hf O O Hf O O O O Sc Sc O O Sc O O O Sc", "tags": "1010111001001001011010101001001001000011101110100000010011100111011000101121211111112112222112121211112112212112222211111121211111112111122111111111111111", "positions_angstrom": [[3.617, 1.354, 10.1], [4.858, 1.587, 7.718], [5.013, 6.915, 9.588], [4.294, 5.002, 6.796], [0.682, 3.491, 11.407], [4.576, 1.477, 11.391], [2.691, 6.149, 14.633], [9.667, 4.363, 6.201], [8.791, 8.791, 8.344], [2.219, 3.936, 11.38], [9.619, 6.216, 7.864], [8.195, 3.984, 6.822], [4.339, 6.06, 10.756], [8.882, 0.385, 5.249], [7.023, 5.058, 6.465], [10.199, 4.245, 10.298], [2.601, 3.229, 5.985], [1.838, 9.539, 13.458], [10.577, 3.77, 12.862], [2.325, 1.642, 6.086], [9.72, 6.46, 12.751], [7.65, 1.052, 6.095], [9.937, 8.98, 12.246], [9.894, 7.629, 8.6], [6.262, 8.684, 12.737], [5.708, 5.776, 7.053], [1.197, 8.036, 6.325], [3.782, 9.0, 11.758], [0.794, 8.129, 7.922], [0.125, 5.529, 6.77], [5.658, 0.258, 11.336], [8.999, 10.402, 8.35], [2.305, 1.253, 7.689], [3.544, 4.817, 14.185], [0.942, 1.291, 5.343], [7.701, 0.554, 7.647], [5.988, 5.991, 8.641], [3.509, 1.893, 8.595], [8.997, 0.842, 12.631], [5.776, 8.235, 10.198], [6.691, 3.805, 11.866], [0.524, 9.231, 5.472], [5.387, 9.134, 11.481], [2.585, 8.364, 12.622], [9.312, 5.038, 15.113], [8.339, 3.732, 8.418], [10.079, 6.342, 14.347], [3.242, 3.494, 8.605], [4.696, 9.592, 7.161], [5.389, 7.23, 6.392], [7.774, 2.646, 6.042], [4.857, 0.524, 6.46], [4.173, 8.086, 7.069], [7.515, 4.659, 10.767], [3.883, 7.493, 8.563], [3.593, 0.827, 5.476], [8.674, 3.833, 9.968], [8.366, 9.975, 14.588], [10.378, 7.544, 11.698], [1.544, 5.079, 7.43], [6.196, 0.616, 5.562], [0.428, 1.885, 11.088], [8.358, 2.364, 10.593], [9.951, 7.298, 10.179], [0.556, 6.672, 5.704], [9.303, 0.166, 9.915], [1.515, 7.507, 11.762], [10.387, 0.167, 5.829], [2.803, 8.039, 6.208], [2.924, 4.26, 7.2], [9.424, 1.25, 11.104], [10.269, 0.291, 7.44], [3.282, 2.936, 19.532], [9.211, 1.345, 19.479], [6.804, 4.734, 20.415], [3.942, 1.05, 17.68], [2.529, 6.48, 21.392], [5.674, 6.526, 18.749], [6.007, 10.51, 15.082], [1.927, 6.662, 17.883], [6.439, 6.64, 16.712], [7.414, 1.303, 14.161], [7.622, 3.074, 12.996], [9.141, 8.146, 19.355], [10.214, 1.231, 21.17], [5.765, 2.96, 18.987], [1.283, 4.73, 18.204], [6.802, 1.233, 20.423], [9.0, 2.981, 21.517], [3.859, 8.232, 21.354], [7.692, 6.486, 19.797], [5.4, 2.936, 11.267], [1.13, 5.833, 14.424], [2.53, 9.977, 21.396], [4.709, 8.266, 19.526], [7.693, 2.982, 19.798], [2.189, 2.985, 17.639], [8.998, 6.476, 21.512], [8.418, 3.038, 17.851], [10.771, 3.116, 16.617], [3.069, 10.117, 15.813], [5.334, 8.1, 15.779], [10.216, 4.732, 21.157], [1.141, 1.287, 18.164], [10.257, 9.962, 13.906], [3.855, 1.23, 21.343], [0.778, 2.974, 20.454], [10.482, 6.585, 17.172], [7.693, 9.984, 19.8], [9.267, 4.776, 19.463], [3.28, 6.473, 19.496], [8.998, 9.978, 21.523], [0.777, 6.479, 20.456], [0.776, 9.977, 20.465], [6.802, 8.233, 20.424], [1.49, 4.727, 22.23], [4.758, 4.643, 19.452], [4.779, 1.244, 19.537], [6.943, 8.576, 14.55], [9.715, 4.742, 17.469], [4.467, 3.648, 15.588], [6.044, 4.822, 16.064], [10.215, 8.232, 21.166], [9.611, 8.506, 17.13], [3.857, 4.733, 21.342], [5.918, 2.601, 14.82], [8.512, 10.215, 17.894], [3.28, 10.03, 19.59], [3.793, 1.542, 12.786], [3.253, 7.297, 13.657], [4.899, 9.9, 16.623], [5.785, 9.95, 18.717], [1.489, 1.232, 22.239], [9.615, 1.366, 17.404], [3.726, 8.514, 17.764], [9.956, 7.871, 14.972], [1.111, 8.49, 18.171], [2.528, 2.979, 21.39], [1.488, 8.226, 22.237], [7.698, 8.229, 16.615], [2.115, 10.102, 17.629], [7.99, 5.954, 17.813], [2.783, 2.511, 15.707], [3.911, 4.218, 17.501], [8.743, 1.979, 15.414], [2.644, 0.866, 14.248], [7.21, 4.638, 14.435], [2.89, 6.44, 16.193], [10.654, 10.145, 16.37], [10.357, 3.005, 14.573], [0.727, 1.252, 14.186], [5.9, 4.847, 12.836], [7.226, 6.594, 14.704], [3.906, 4.681, 11.978]]}, "run_times": ["melt and quench of 2 cells with the learned potential PET-MAD, 64 runs (154 atoms): 1,883 to 4,346 s each on 4 vCPUs (AMD EPYC, Intel Xeon).", "r²SCAN relaxation, 128 runs (154 atoms): 101 to 874 s each on 16 vCPUs (AMD EPYC, Intel Xeon).", "HSE06 single point, 4 runs (154 atoms): 328 to 434 s each on 16 vCPUs (AMD EPYC)."]}